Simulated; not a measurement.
{"formula": "Si", "space_group": "Fd-3m", "property": "point defect", "of": {"defect": "interstitial Ag"}, "method": {"name": "DD-RSH-CAM supercell at one k-point, with the atoms relaxed from where r²SCAN left them after a search in PBEsol, and corrected for its size, with r²SCAN's changes of energy in a larger supercell of 128 atoms", "program": "VASP 6.6.1, with our DFT code for the band gap and the permittivities, and pydefect 0.10.1 for the correction", "known_error": "Only four levels of V to Ni in semiconductors were checked, which were 0.5 eV from measured ones on average and up to 1.2; those tests had no larger supercell, no relaxation in the hybrid and no 4d or 5d guest. This method failed a later check on impurities in Si. It missed 2 of 9 measured levels, and we allowed at most a fifth. With each missed one put at a band edge, it was off by 11% of the gap on average, and a guess of mid-gap by 25%. That leaves out 24 more, which it hadn't settled or hadn't been run for."}, "notes": ["Charges from +3 to −1 were calculated, in a supercell of 54 atoms whose images lie 11.5 Å apart. There, at one mean-value k-point, away from Γ, VASP relaxed nine defect structures with PBEsol, and then, with r²SCAN, the best at each charge that the defect held. A relaxation stops, often at its first step in the second functional, once it is predicted to gain under 4 meV more in the first or 8 meV in the second, and that gain is counted. One that runs out of steps may have up to 50 meV left. The size correction (after Kumagai and Oba) uses a static permittivity of 11.7.", "Where Ag has a partly filled d or f shell, its levels are less sure, since its starting structures and spins come from semilocal functionals, and a hybrid too can misplace such a shell.", "Only its likeliest places were calculated, so a lower one may have been missed. Only the nearest neighbours are listed, so longer bonds may be left out.", "A shallow level's depth isn't the hybrid's own, since the model takes its mass and permittivity from the study in r²SCAN."], "structure": {"origin_choice": 2, "cell": {"a": 5.444}, "sites": [["Si", "8a", 0.125, 0.125, 0.125]], "relaxed_in": "r²SCAN", "starting_structure": "a measured one from the Crystallography Open Database"}, "values": {"host_band_gap_eV": 1.08, "stable_charges": [1, 0], "transition_levels": [{"charges": "+1/0", "above_valence_band_eV": 1.06, "below_conduction_band_eV": 0.03, "kind": "shallow donor"}]}, "ground_state": {"method": "r²SCAN", "program": "our DFT code", "energy_above_hull_meV_per_atom": 0, "magnetic_order": "none"}, "notes_on_the_results": {"notes": ["VASP then relaxed the perfect cell and four of the defect's structures in DD-RSH-CAM, on the same lattice. The perfect cell's atoms hardly moved. The valence-band top is the perfect cell's highest level, moved by r²SCAN's step from its k-point to the true top, and the gap of 1.1 eV is DD-RSH-CAM's by our DFT code. DD-RSH-CAM's share of exact exchange falls from 100% at short range to 8% at long range, which is the inverse of the crystal's electronic permittivity, and is half way between at 0.4 Å.", "With r²SCAN, VASP also relaxed the states that are stable or nearly so in a larger supercell, of 128 atoms whose images lie 15.4 Å apart, and corrected them likewise. That changed their energies by −0.03 eV at +1. DD-RSH-CAM wasn't run in that cell, and its energies at those charges are given the same changes.", "As the Fermi level rises through the gap, the defect's charge goes from +1 to 0. (+1/0) is shallow: no deeper state of its electron was found, and a hydrogen-like model with a calculated band mass of 0.28 free-electron masses binds it by roughly 0.028 eV. No negative state was found to be stable in the gap.", "Counting from the valence-band top, the study from r²SCAN's energies, in HSE06's gap of 1.1 eV, has (+1/0) shallow, about 0.028 eV from the conduction-band bottom by a hydrogen-like model.", "At a charge of +1, it has 10 Si at 2.49 to 2.82 Å.", "The defect's own relaxation in DD-RSH-CAM gained 0.01 eV at +1, 0.00 eV at 0 and 0.01 eV at −1.", "The functionals r²SCAN, HSE06 and DD-RSH-CAM agree that this defect can turn positive (a donor level), and that it is stable at a charge of +1 and 0. A level counts here however deep it is, and needn't dope the crystal. The one level that can be compared is (+1/0): r²SCAN, HSE06 and DD-RSH-CAM make it shallow by the same hydrogen-like model, and differ by 1% of the gap. These results aren't independent: each hybrid starts from r²SCAN's structures and spins and tries no other charge, and r²SCAN takes HSE06's band edges.", "Across a series of dopants between the atoms in this crystal, r²SCAN, HSE06 and DD-RSH-CAM mostly agree on the trend of the levels that all three give as values. Among 7 dopants, 17 pairs of those levels have the same charges and lie at least 5% of the gap apart in some functional, and all three put 15 of these pairs in the same order. That leaves out any level that one of them doesn't settle, on which they may agree less. On whether a dopant can turn positive, negative, both or neither anywhere in the gap, they agree for 14 of the 14 whose stable charges all three give.", "The remaining notes are on the crystal's structure and ground state.", "At its size, the gap in r²SCAN is typically 20 to 40% too narrow, by our tests, and can be under half the real one."]}, "run_times": {"this_property": ["Our DFT code, r²SCAN DFPT permittivity and Born charges with their ground state (2 atoms, 7×7×7 k-mesh, 12×12×12 k-mesh for the density and further k-points of its own for the field's response): 10 s on 4 vCPUs (Intel Xeon).", "Our DFT code, RPA@r²SCAN dielectric matrix at one q-point with its ground state (2 atoms, 2×2×2 k-mesh, 362 empty bands, 150 eV screening cutoff): 2 s on 4 vCPUs (Intel Xeon).", "Our DFT code, DD-RSH-CAM single point (2 atoms, 7×7×7 k-mesh): 3 s on 16 vCPUs (Intel Xeon).", "Our DFT code, DD-RSH-CAM's screened stand-in single point with band energies (2 atoms, 7×7×7 k-mesh, bands at 3 k-points): 5 s on 16 vCPUs (Intel Xeon).", "Our DFT code, r²SCAN single point (2 atoms, 6×6×6 k-mesh): 5 s on 4 vCPUs (Intel Xeon).", "Our DFT code, HSE06 single point with band energies (2 atoms, 7×7×7 k-mesh, bands at 3 k-points): 4 s on 16 vCPUs (Intel Xeon).", "Our DFT code, r²SCAN single point with band energies (2 atoms, 432 k-points, bands at 4 k-points): 5 s on 4 vCPUs (Intel Xeon).", "Our DFT code, r²SCAN DFPT Γ-point phonons, permittivity and Born charges with their ground state (2 atoms, 7×7×7 k-mesh, 12×12×12 k-mesh for the density and further k-points of its own for the field's response): 14 s on 4 vCPUs (Intel Xeon).", "pydefect, finite-size charge corrections, 12 runs: 2 to 3 s each on 4 vCPUs (AMD EPYC), summing to 28 s.", "Its runs, timed or not, include those on the perfect crystal, and the semilocal search for the defect's structures."]}}